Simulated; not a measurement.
{"material": "amorphous Ti₄₇Si₃₁Nb₂₂ oxide", "family": "optical oxide films and glasses", "design": {"base": "Ti", "second": "Nb", "second_percent": 22, "third": "Si", "third_percent": 31, "fourth": null, "fourth_percent": 0}, "nominal_atomic_percent": {"Nb": 7.07, "O": 67.85, "Si": 9.97, "Ti": 15.11}, "method": "One cell of this glass, which learned potentials quenched from the melt and DFT then relaxed. One cell's values scatter about the glass's. Springs kept the hot anions from pairing. So fast a quench leaves more disorder than a real glass has, and the composition may really crystallise or unmix. VASP then calculated the cells in r²SCAN+rVV10 at one k-point, without spin. A learned potential proposes how the ions follow a strain or a field, and directions in which it slides are pinned. That can leave one cell's modulus a fifth too high. The moduli are Voigt's averages, an upper bound. Neighbours are counted within 1.32 times the cation's usual distance to its three nearest anions, and their means are over the cations. The mean bond length averages each kind of bond's median. The formation energy is from the elements' crystals and molecules, with no correction. The electrons' responses are plain r²SCAN's. The spectrum is of independent electrons on a finer mesh, with the empty bands raised by HSE06's shift. Tauc's line is fitted where α is 30,000 to 200,000 per cm, and no gap is given where it ends well below the cells' lowest transitions. The index is at 633 nm, from ε∞ in a finite field, with that spectrum's dispersion.", "check_against_measurements": {"summary": "Against measurements on dense films and bulk glasses of oxides and oxynitrides, this method's mean error, and its root-mean-square error in a change, were: density 1% low and 5% (45 cases); Young's modulus 18% low and 21% (29 cases); index 1% high and 3% (34 cases); dielectric constant κ 3% low and 37% (76 cases); Tauc gap 13% low and 23% (31 cases, and 1 with no value). Over amorphous materials of all sorts, they were 1% high and 2% for 50 bond lengths, and 1% high and 13% for 53 coordination numbers. No formation energy or thermal conductivity was compared.", "properties": {"density": {"bar": "met", "least_change_taken_as_resolved": "12%"}, "Young's modulus": {"bar": "missed, with an error in a change of 21% (23% among films), against a bar of 11% and 64% for predicting no change", "least_change_taken_as_resolved": "26%"}, "refractive index": {"bar": "missed, with an error in a change of 4.1% among films, against a bar of 3.5% and 19% for predicting no change", "least_change_taken_as_resolved": "7%"}, "dielectric constant κ": {"bar": "missed, with an error in a change of 37% (45% among films), against a bar of 15% and 90% for predicting no change", "least_change_taken_as_resolved": "57%"}, "Tauc gap": {"bar": "missed, with an error in a change of 23%, against a bar of 9% and 39% for predicting no change", "least_change_taken_as_resolved": "26%"}, "mean bond length": {"bar": "missed, with an error in a change of 2.7% among films, against a bar of 2% and 22% for predicting no change", "least_change_taken_as_resolved": "4%"}, "mean coordination number": {"bar": "missed, with an error in a change of 13% (15% among films), against a bar of 10% and 69% for predicting no change", "least_change_taken_as_resolved": "17%"}}}, "atoms_in_the_cell": {"Nb": 6, "O": 67, "Si": 10, "Ti": 16}, "density_g_per_cm3": 3.321, "youngs_modulus_gpa": 68.103, "mean_coordination": 4.844, "mean_bond_length_angstrom": 1.839, "formation_energy_ev_per_atom": -3.073, "static_dielectric_constant": 13.055, "refractive_index": 1.989, "tauc_gap_ev": 4.399, "bulk_modulus_gpa": 42.59, "shear_modulus_gpa": 27.606, "electronic_dielectric_constant": 3.778, "hse06_gap_between_levels_at_gamma_ev": 4.328, "failures": [], "structure_from_the_learned_potential": {"cubic_cell_side_angstrom": 11.013, "positions_angstrom": {"Nb": [[2.654, 10.872, 1.755], [10.794, 4.191, 1.38], [5.448, 7.698, 4.33], [4.334, 7.149, 7.762], [9.306, 0.928, 4.82], [5.279, 0.689, 3.297]], "O": [[9.464, 6.708, 4.367], [2.055, 9.222, 2.325], [8.056, 9.388, 9.903], [8.829, 5.988, 9.612], [8.969, 4.764, 0.88], [10.435, 4.649, 3.191], [8.279, 9.197, 6.781], [2.809, 6.864, 6.809], [5.579, 8.185, 6.311], [1.485, 3.531, 2.085], [6.553, 4.199, 5.56], [7.661, 0.469, 5.412], [3.848, 0.546, 8.57], [1.902, 9.571, 5.861], [10.066, 2.328, 5.847], [0.782, 0.753, 6.994], [10.505, 2.388, 0.66], [1.749, 7.836, 10.993], [1.425, 1.859, 9.483], [3.336, 11.013, 3.955], [1.452, 2.244, 4.843], [3.481, 10.399, 10.852], [5.628, 8.599, 0.1], [3.744, 8.487, 4.419], [7.41, 8.242, 4.729], [5.439, 2.113, 4.383], [6.489, 1.317, 1.942], [8.95, 0.935, 8.605], [5.044, 5.989, 4.589], [1.219, 0.916, 2.627], [10.576, 5.386, 7.142], [5.202, 2.792, 0.109], [7.768, 4.01, 7.871], [3.514, 5.266, 0.624], [5.913, 10.123, 4.171], [4.68, 10.279, 1.839], [6.516, 5.321, 10.891], [5.761, 4.32, 2.461], [7.936, 7.255, 0.733], [1.19, 3.282, 7.252], [4.36, 10.474, 6.233], [3.676, 1.592, 2.229], [5.962, 0.245, 10.656], [4.403, 8.977, 8.469], [1.644, 9.838, 8.673], [6.378, 10.555, 7.714], [3.682, 6.609, 9.387], [9.484, 1.179, 2.978], [0.894, 7.024, 8.655], [10.297, 10.496, 5.329], [3.497, 3.821, 4.051], [7.552, 9.503, 1.645], [5.884, 7.494, 2.466], [1.278, 0.013, 0.345], [0.603, 5.414, 0.344], [8.03, 6.209, 6.764], [10.719, 8.008, 6.337], [1.936, 4.474, 9.394], [5.584, 5.683, 7.573], [10.276, 9.547, 8.38], [10.362, 8.342, 10.956], [10.357, 3.435, 9.171], [0.979, 6.0, 4.922], [9.511, 0.239, 0.084], [0.309, 7.035, 2.574], [10.403, 9.794, 1.936], [7.713, 2.259, 10.729]], "Si": [[1.019, 3.291, 8.859], [4.735, 10.425, 7.834], [6.696, 8.168, 1.273], [6.337, 1.671, 0.357], [5.028, 10.085, 0.252], [10.837, 6.087, 3.811], [6.886, 4.996, 6.896], [3.288, 9.888, 5.118], [8.066, 5.782, 0.026], [0.665, 2.182, 6.21]], "Ti": [[8.472, 10.171, 8.397], [9.325, 1.86, 10.102], [8.991, 9.509, 0.498], [10.711, 0.653, 1.64], [6.686, 9.79, 5.907], [2.373, 2.609, 3.299], [5.168, 4.492, 0.773], [2.311, 5.932, 10.467], [2.305, 0.258, 9.552], [0.848, 6.613, 6.65], [0.601, 8.471, 9.528], [0.65, 8.364, 1.474], [8.796, 7.564, 5.788], [9.311, 4.87, 8.285], [5.27, 4.072, 4.195], [0.412, 10.004, 6.802]]}}, "structure_relaxed_by_dft": {"cubic_cell_side_angstrom": 11.02, "positions_angstrom": {"Nb": [[2.669, 10.863, 1.74], [10.812, 4.194, 1.383], [5.443, 7.705, 4.33], [4.344, 7.175, 7.769], [9.3, 0.937, 4.817], [5.279, 0.687, 3.304]], "O": [[9.473, 6.717, 4.381], [2.064, 9.226, 2.339], [8.055, 9.388, 9.912], [8.848, 5.988, 9.624], [8.986, 4.755, 0.885], [10.467, 4.651, 3.199], [8.276, 9.212, 6.796], [2.811, 6.911, 6.821], [5.572, 8.205, 6.312], [1.495, 3.509, 2.095], [6.57, 4.212, 5.547], [7.647, 0.461, 5.393], [3.839, 0.56, 8.579], [1.876, 9.593, 5.837], [10.073, 2.315, 5.859], [0.766, 0.743, 7.033], [10.529, 2.381, 0.661], [1.759, 7.847, 11.005], [1.418, 1.861, 9.505], [3.34, 0.004, 3.944], [1.45, 2.189, 4.847], [3.487, 10.402, 10.852], [5.643, 8.601, 0.095], [3.737, 8.488, 4.423], [7.406, 8.252, 4.738], [5.44, 2.109, 4.389], [6.486, 1.328, 1.946], [8.95, 0.944, 8.615], [5.034, 5.99, 4.586], [1.242, 0.906, 2.591], [10.59, 5.395, 7.14], [5.202, 2.802, 0.099], [7.769, 4.036, 7.888], [3.512, 5.278, 0.636], [5.882, 10.107, 4.189], [4.687, 10.276, 1.835], [6.529, 5.324, 10.902], [5.758, 4.311, 2.457], [7.958, 7.259, 0.741], [1.193, 3.273, 7.253], [4.328, 10.477, 6.243], [3.691, 1.582, 2.21], [5.967, 0.253, 10.664], [4.409, 8.998, 8.491], [1.656, 9.828, 8.664], [6.368, 10.58, 7.706], [3.686, 6.625, 9.397], [9.52, 1.174, 2.972], [0.893, 7.026, 8.673], [10.277, 10.513, 5.353], [3.492, 3.808, 4.064], [7.562, 9.511, 1.645], [5.898, 7.498, 2.468], [1.269, 10.976, 0.32], [0.619, 5.421, 0.362], [8.03, 6.226, 6.758], [10.719, 8.02, 6.364], [1.94, 4.481, 9.398], [5.576, 5.699, 7.557], [10.281, 9.563, 8.404], [10.371, 8.339, 10.961], [10.372, 3.445, 9.176], [0.983, 6.032, 4.933], [9.521, 0.238, 0.081], [0.301, 7.047, 2.572], [10.413, 9.795, 1.934], [7.727, 2.266, 10.748]], "Si": [[1.023, 3.293, 8.864], [4.727, 10.446, 7.84], [6.71, 8.17, 1.272], [6.34, 1.682, 0.36], [5.039, 10.089, 0.244], [10.847, 6.099, 3.816], [6.889, 5.009, 6.893], [3.276, 9.893, 5.108], [8.083, 5.78, 0.032], [0.666, 2.161, 6.221]], "Ti": [[8.49, 10.176, 8.411], [9.333, 1.861, 10.11], [9.004, 9.509, 0.503], [10.717, 0.66, 1.625], [6.686, 9.816, 5.914], [2.382, 2.58, 3.302], [5.167, 4.498, 0.767], [2.321, 5.941, 10.47], [2.296, 0.253, 9.554], [0.86, 6.631, 6.664], [0.62, 8.48, 9.548], [0.652, 8.38, 1.475], [8.796, 7.583, 5.793], [9.329, 4.876, 8.291], [5.262, 4.08, 4.193], [0.401, 10.0, 6.811]]}}, "run_times": ["melt and quench on the learned potential PET-MAD-S 1.6, 6 runs (96 to 103 atoms): 5,073 to 10,421 s each on 4 vCPUs (AMD EPYC).", "r²SCAN+rVV10 relaxation in VASP, 6 runs (96 to 103 atoms): 429 to 1,678 s each on 16 vCPUs (AMD EPYC, Intel Xeon).", "r²SCAN response to a field in VASP, 4 runs (96 to 103 atoms): 1,377 to 2,047 s each on 16 vCPUs (AMD EPYC, Intel Xeon).", "r²SCAN+rVV10 force constants in VASP, 4 runs (96 to 103 atoms): 574 to 1,496 s each on 16 vCPUs (AMD EPYC).", "r²SCAN+rVV10 elastic constants in VASP, 6 runs (96 to 103 atoms): 816 to 1,555 s each on 16 vCPUs (AMD EPYC, Intel Xeon).", "HSE06 levels in VASP, 4 runs (96 to 103 atoms): 177 to 334 s each on 16 vCPUs (AMD EPYC, Intel Xeon).", "r²SCAN optical spectrum in VASP, 4 runs (96 to 103 atoms): 517 to 1,732 s each on 16 vCPUs (AMD EPYC, Intel Xeon).", "r²SCAN response to a field in VASP (again, by damped steps, as the Born charges had missed their sum rule), 2 runs (99 to 103 atoms): 2,330 to 3,014 s each on 16 vCPUs (AMD EPYC, Intel Xeon)."]}